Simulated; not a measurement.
{"formula": "Na4NiF6", "space_group": "R-3c", "property": "magnetic ordering temperature, exchange couplings and magnons", "method": {"name": "r²SCAN+U (U = 2.4 eV on Ni) fit to collinear orders' energies, with a classical Monte Carlo", "program": "The DFT code and UppASD 6.0.2", "known_error": "On oxides and fluorides with a U it was mostly too low, and came within a quarter of the measured ordering temperature for 7 of 9 in our first test but only 1 of 11 in a second, where it gave 0.1 to 2 times the measured one, and it was far too high for a ferromagnetic iodide."}, "notes": ["These values belong to the calculated collinear order, which may well not be the real one, and another order would have others.", "The couplings are from the energies of collinear orders, with the relaxed crystal held. 11 runs were made, in cells of up to 44 atoms. The k-meshes have 16 to 32 points.", "The model leaves out anisotropy, which can hold a collinear order against a small gain.", "The Curie–Weiss temperature is much rougher than an ordering temperature, and can have the wrong sign where couplings compete.", "A coupling's neighbours are the number of such pairs that an atom of its first site has, on average.", "With the same couplings, quantum spins S would have mean-field and Curie–Weiss temperatures (S + 1)/S times as large as these classical ones.", "With a U the couplings and magnons may still be too strong. Classical spins order too low, which can hide that in the temperature.", "The remaining notes are on the crystal's structure and ground state.", "In our tests on five chlorides and bromides, the gap in r²SCAN with a U was up to 1.5 eV too narrow. We have tested no fluoride, whose gap may be several eV too narrow.", "r²SCAN+U can choose the wrong magnetic order, or give one to a crystal that really has none."], "caution": "Some of these results are doubtful; see the notes after them.", "structure": {"cell": {"a": 9.131, "c": 11.009}, "sites": [["Na", "6a", 0, 0, 0.25], ["Na", "18e", 0.3607, 0, 0.25], ["Ni", "6b", 0, 0, 0], ["F", "36f", 0.0326, 0.1912, 0.3943]], "relaxed_in": "r²SCAN+U (U = 2.4 eV on Ni)", "starting_structure": "a calculated one from the Alexandria database"}, "values": {"curie_temperature_K": null, "mean_field_temperature_K": null, "curie_weiss_temperature_K": -0.77, "model_keeps_the_order": false, "magnon_bandwidth_meV": null, "mean_spins_with_what_they_induce_μB": {"Ni": 2.0}, "chief_couplings": [{"pair": "Ni–Ni", "distance_Å": 5.5, "neighbours": 2, "J_meV": -0.04}, {"pair": "Ni–Ni", "distance_Å": 5.58, "neighbours": 6, "J_meV": 0.0}, {"pair": "Ni–Ni", "distance_Å": 6.42, "neighbours": 6, "J_meV": -0.02}, {"pair": "Ni–Ni", "distance_Å": 9.04, "neighbours": 6, "J_meV": 0.0}]}, "ground_state": {"method": "r²SCAN+U", "program": "dft", "energy_above_hull_meV_per_atom": 36, "magnetic_order": "ferromagnetic", "kind_of_order_is_decided_in_this_method": false}, "notes_on_the_results": {"notes": ["They are fitted to E = −Σ J e·e over pairs of unit vectors, so a positive J favours parallel spins. There are 4 couplings, out to 9.0 Å, which take in those of longer bonds. The fit misses the energies by 0.00 meV per spin, where those energies span 0.16 meV per spin. One of the orders lies 0.16 meV per spin below the calculated order.", "All of one atom's couplings add up to: Ni −0.20 meV.", "Cooled in UppASD, the model ends in a spiral with a period of about 9.2 Å, 0.18 meV per spin below this order. In that state the Ni–Ni pairs at 5.50 Å that are parallel in this order have a mean cosine of −0.81, and the Ni–Ni pairs at 6.42 Å that are parallel in this order have a mean cosine of −0.81.", "In a classical Monte Carlo (UppASD) the cooled state orders at 0.39 K, against 0.60 K in mean field. Since that state isn't the collinear order that was calculated, neither of its temperatures is given as a value.", "The remaining notes are on the crystal's structure and ground state.", "The magnetic order is undecided, since the lowest states are too close to rank with confidence.", "The gap depends on the order: in r²SCAN+U and on the same k-points, another state, with opposed spins and no net moment, has a gap that is 0.09 eV wider."]}, "run_times": {"this_property": ["r²SCAN+U single point, 4 runs (spin-polarised): from 14 s (22 atoms, 32 k-points) to 31 s (44 atoms, 16 k-points) on 4 vCPUs (Intel Xeon), summing to 83 s.", "r²SCAN+U single point, 7 runs (44 atoms, 16 k-points, spin-polarised): 7 to 27 s each on 16 vCPUs, summing to 2.2 min.", "UppASD, classical Heisenberg Monte Carlo temperature scan with the model's ground state (2 spins and 20 couplings per cell, supercells of some thousands of spins): 32 s on 16 vCPUs (Intel Xeon).", "Together these used 49 vCPU-minutes."]}}